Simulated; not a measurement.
{"formula": "HfRu3Al2", "space_group": "P4/mmm", "property": "plasma frequency and Fermi velocity", "method": {"name": "r²SCAN", "program": "The DFT code and BoltzTraP2 26.3.1", "known_error": "In our tests on 28 metals, its plasma frequencies missed the measured ones by 13% in the median and were mostly too high, most of all in the magnets Fe and FeSn, at 1.7 and 2.6 times the measured."}, "notes": ["BoltzTraP2 interpolated the bands from 216 irreducible k-points. The sums over the Fermi surface are at 300 K, without spin–orbit coupling. The plasma frequency is Drude's, unscreened. All electrons are taken to have one mean free path λ, which isn't calculated. Correlations that make electrons heavier are left out."], "structure": {"cell": {"a": 3.1, "c": 9.066}, "sites": [["Hf", "1a", 0, 0, 0], ["Ru", "1d", 0.5, 0.5, 0.5], ["Ru", "2h", 0.5, 0.5, 0.1797], ["Al", "2g", 0, 0, 0.3419]], "relaxed_in": "r²SCAN", "starting_structure": "a calculated one from the Alexandria database"}, "values": {"plasma_frequency_eV": 5.67, "rms_fermi_velocity_1e5_m_per_s": 5.28, "resistivity_times_mean_free_path_1e-16_ohm_m2": 9.53, "lowest_plasma_frequency_eV": 5.26, "highest_plasma_frequency_eV": 5.86, "resistivity_times_mean_free_path_along_best_axis_1e-16_ohm_m2": 9.27, "resistivity_times_mean_free_path_along_worst_axis_1e-16_ohm_m2": 10.1}, "ground_state": {"method": "r²SCAN", "program": "dft", "energy_above_hull_meV_per_atom": 28, "magnetic_order": "none"}, "notes_on_the_results": {"notes": ["The plasma frequency is 5.86 eV in the ab plane and 5.26 along c, with a root mean square of 5.67. On their own k-mesh, these sums have 0.64 states per eV and atom at the Fermi level.", "The resistivity times λ is 9.27 × 10⁻¹⁶ Ω m² in the ab plane and 10.1 along c, with a harmonic mean of 9.53."]}, "run_times": {"this_property": ["r²SCAN single point with band energies, 3 runs (6 atoms, 486 k-points): from 11 s (bands at 98 k-points) to 22 s (bands at 320 k-points) on 4 vCPUs (AMD EPYC), summing to 48 s.", "BoltzTraP2, band interpolation and Boltzmann transport, 2 runs (6 atoms, 7 bands): 10 s (98 irreducible k-points) and 10 s (216 irreducible k-points) on 4 vCPUs (AMD EPYC).", "Together these used 4.5 vCPU-minutes."]}}